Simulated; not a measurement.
{"title": "HCl breaking the Si–Ge dimer bond of (*Ge)(*GeH)(*Si)Si(OH), on Si₀.₅Ge₀.₅(100), with OH on each dimer's Si and H on its Ge, on alternate sides of the row, at site 2", "sort": "cleavage of a dimer bond", "process": "chemical etching, by neutral molecules or atoms in a vacuum, with no ions, light or solvent", "equation": "(*Ge)(*GeH)(*Si)Si(OH) + HCl(g) → (*Ge)(*Si)SiCl(OH) + *GeH₂", "notation": "A star marks an atom that is bound to the rest of the solid, a dot a dangling bond, and (g) one molecule or atom in the gas.", "surface": "Si₀.₅Ge₀.₅(100), with OH on each dimer's Si and H on its Ge, on alternate sides of the row.", "molecules": ["HCl, hydrogen chloride"], "series": [{"series": "A molecule breaks one of a surface atom's bonds (the proton's relay: none; the surface: Si₀.₅Ge₀.₅(100), with OH on each dimer's Si and H on its Ge, on alternate sides of the row; the site: 2; the bond: to *GeH (a dimer bond); the atom's end groups: (OH); the atom's bonds to the solid: 3)", "what_changes": "the etchant", "here": "HCl"}, {"series": "A molecule breaks one of a surface atom's bonds (the etchant: HCl; the proton's relay: none; the surface: Si₀.₅Ge₀.₅(100), with OH on each dimer's Si and H on its Ge, on alternate sides of the row; the site: 2; the atom's end groups: (OH); the atom's bonds to the solid: 3; the kind of bond: one to the solid)", "what_changes": "the bond", "here": "to *GeH (a dimer bond)"}, {"series": "A molecule breaks one of a surface atom's bonds (the etchant: HCl; the proton's relay: none; the atom's end groups: (OH); the atom's bonds to the solid: 3; the kind of bond: one to the solid)", "what_changes": "the surface and its site, and where an atom has unlike bonds the one that breaks", "here": "Si₀.₅Ge₀.₅(100), with OH on each dimer's Si and H on its Ge, on alternate sides of the row; site 2; (*Ge)(*GeH)(*Si)Si(OH); bond to *GeH (a dimer bond)"}], "method": {"slab": "The slab was cut from the bulk crystal, with 7 atomic layers and an H-capped back. The lowest 2 layers and their H are held. The best arrangements from annealing with the learned potential PET-MAD-S were at most 0.01 eV lower in DFT. For this record DFT relaxed all but the 32 held atoms of the slab's 84 (Ge₂₈Si₂₈H₂₄O₄), in a periodic cell of 11.07 by 11.07 Å at 90° (1.22 nm²) that is 27.5 Å high. The cell's sides and the held atoms' places were set beforehand, with our DFT code, another plane-wave PAW code.", "dft": "Plane-wave PAW DFT in VASP 6.6.1, with a cutoff of 500 eV, a 2×2 mesh of k-points shifted from Γ by 0.5 and 0.5 of a step, Gaussian smearing of 0.01 eV and a dipole correction. Each gas is one molecule in a box, at the same cutoff. The PAW datasets are VASP's Cl_h, Ge_GW, Ge_d, H_GW, O_GW_new and Si, whose projectors are applied in real space on slabs. Of an element's two, the one with the d shell as valence is for its atoms in the bonds that the search named, those that leave, those bound to N, O or F before the step, and a gas's. Structures were converged on r²SCAN+rVV10's own forces, to 0.03 eV/Å unless a doubt says otherwise, by our optimiser, in which a learned potential only chooses the next point. Each energy is then a single point from a fresh start, with its total moment held at a whole number. Where a closed shell on a slab had orbitals that polarise easily, or a narrow gap, a start with opposed moments was tried too, and a triplet if that won, if the gap was narrow or, in r²SCAN+rVV10, if one atom had filled and empty levels close together. A molecule with a small gap was tried at other total moments. Other methods began from r²SCAN+rVV10's moments, and on a slab kept an open shell's total. The lowest state is given, and that search can miss a lower one. The values in HSE06-D3(BJ), rev-vdW-DF2 and RPBE are such single points on r²SCAN+rVV10's structures, and not those methods' own minima or saddles. RPBE has no dispersion term, so can put a state that dispersion binds, as it does a large adsorbed molecule, far too high. Short launches in RPBE start each run, seed its spins, and print the charges of r²SCAN+rVV10's orbitals, which they then hold still. Their energies and forces, of which VASP can warn, aren't used. HSE06's exact exchange is on VASP's coarser grid (PRECFOCK = Fast), which by an estimate puts about 1% of such cases off by 0.02 to 0.05 eV, or over 10% of a small value.", "search": "Paths were searched with the potential PET-MAD (PET-MAD-S 1.6, learned from r²SCAN without spin), with D3(BJ) added. From 1 choice of reacting atoms it relaxed 308 poses with the bonds half made, tried to climb from 29 of them to saddles, and drove the bonds from 78 other starts, and found 1 path. 2 of the lowest paths were then tried in DFT. A path, or another reaction altogether, may exist. Beside those counts, a second search from 27 new starts, with another learned potential, offered DFT one further path.", "zero_point_terms": "They are harmonic, from the vibrations of 11 atoms at and around the reacting bonds, with all the others held. DFT's are from central differences of 0.03 Å, which soften the turning of an X–H, so that a free H₂'s or HF's reads up to about 200i cm⁻¹. "}, "known_errors": ["Where 17 saddles from the same search were set against experiments, mostly for small molecules on silicon and metals, r²SCAN+rVV10's energy from the gas was off by 0.38 eV on average (70% of their mean size), and too low in 16. Against seven measured activation energies of eliminations from silanes, halodisilanes and germanes in the gas, r²SCAN+rVV10 with zero-point terms was off by 0.18 eV on average (8%), and missed our mark on the changes between like reactions (0.28 eV off, or about 100% of their mean size). On those molecules ωB97M-V (7%) and CCSD(T) (5%) met our marks. The highest step of one atom's removal didn't predict the measured activation energies of eight whole etches of Si and SiO₂, and missed our mark. Three of those, all by halogens or their atoms, had a stage for which no path to a stable product was found, and the other five were off by 0.8 eV on average (about 80%). These checks, and any counts of repeated searches, are from calculations in our DFT code, another code. The quickest 26 of 28 steps that were searched afresh in both codes had the same sort of outcome, though in one a search found only a part of the path. Their r²SCAN+rVV10 barriers and other energies differed by a mean 0.018 eV (under 2%), and by at most 0.05 eV but for two reaction energies (0.13 and 0.28 eV), whose searches probably found different products. The other 2 weren't compared.", "In a random 44 steps with a whole barrier, a harder search from another seed moved that by a mean 0.04 eV (3%), and lowered no highest saddle by over 0.05 eV, but in two it found only a barrier 0.3 or 0.5 eV (5 or 48%) higher. Of eight with a partial or stray path, it lowered one by 1.05 eV (75% of those barriers' mean). Of 11 with no barrier, it gave a saddle in one. ", "Energies are electronic ones, extrapolated to no smearing, with no zero-point, thermal or entropy terms and no spin–orbit coupling. They hold for this slab and coverage, and the slab's size wasn't varied for this case."], "doubts": ["The alloy is one random arrangement, with each layer half Ge and every dimer Si–Ge, whereas Ge gathers at a real face."], "reacting_bonds": {"mechanism_searched": "The reacting Si atom gains Cl, and the Ge atom from which it parts gains H.", "where_the_product's_search_began": "directly", "bonds_to_form": ["Si49–Cl85", "Ge52–H86"], "bonds_to_break": ["Cl85–H86", "Si49–Ge52"]}, "outcome": "No path for this step was found, so the barrier is unknown. The search ended thus: “It reacted in another way first.” The product is the lowest that a separate search with the potential found, relaxed by DFT.", "values": [{"quantity": "barrier", "definition": "No path was found.", "eV": null}, {"quantity": "adsorption energy", "definition": "The energy of the adsorbed complex less that of the reactants apart. It's negative where the gas binds, before it reacts. Only places near the reacting sites were searched.", "eV": {"r²SCAN+rVV10": -0.47, "HSE06-D3(BJ)": -0.49, "rev-vdW-DF2": -0.47, "RPBE": -0.14}, "agreement": "The slab's 3 methods with dispersion agree on the sign, and span 0.02 eV, or 4% of r²SCAN+rVV10's value. RPBE, without dispersion, has the same sign as r²SCAN+rVV10.", "zero_point_term_to_add_eV": {"r²SCAN+rVV10": 0.06}}, {"quantity": "reaction energy", "definition": "The energy of the surface after the step less that of the reactants apart. It's negative where the step releases energy.", "eV": {"r²SCAN+rVV10": -1.11, "HSE06-D3(BJ)": -1.07, "rev-vdW-DF2": -1.01, "RPBE": -0.37}, "agreement": "The slab's 3 methods with dispersion agree on the sign, and span 0.10 eV, or 9% of r²SCAN+rVV10's value. RPBE, without dispersion, has the same sign as r²SCAN+rVV10.", "zero_point_term_to_add_eV": {"r²SCAN+rVV10": 0.07}}], "states": {"about": "All of these are r²SCAN+rVV10's, unless a key names another method. An atom's number is its place in the cell, and a bonded neighbour is any atom within about 1.3 times the sum of the covalent radii, which at a saddle can be a mere contact. Energies count from the surface before the step, with any arriving gas far away. Stiff vibrations are the harmonic ones above 1300 cm⁻¹, of the atoms around the reacting bonds alone. A slab's gap and edges are those of the whole thin slab at its k-points, surface states and underside included, so they aren't the material's own. Those points omit Γ, so they can overstate even the slab's gap, and serve only to compare states. Where a molecule has no bound empty level, its LUMO is a state of its box. The dipole is the whole cell's, and is positive where its positive end is on top. Bader's charges are left out where their basins were doubtful, and on a slab with covalent bonds between like atoms, where their signs can mislead. Hirshfeld's are on another scale, and are usually several times smaller. ", "in_order": [{"state": "the surface before the step", "is": "a minimum", "lengths_Å": {"Si49–Ge52": 2.46}, "stiff_vibrations_per_cm": [2041, 3799], "bonded_neighbours_Å": {"Si49": "O73 1.66, Si42 2.36, Ge41 2.40, Ge52 2.46", "Ge52": "H78 1.54, Ge44 2.44, Ge45 2.45, Si49 2.46"}, "hirshfeld_charges_e": {"Si49": 0.18, "Ge52": 0.04}, "gap_eV": {"r²SCAN+rVV10": 1.49, "HSE06-D3(BJ)": 1.89}, "band_edges_from_the_vacuum_eV": {"r²SCAN+rVV10": {"highest_filled": -4.73, "lowest_empty": -3.24}, "HSE06-D3(BJ)": {"highest_filled": -4.99, "lowest_empty": -3.1}}, "dipole_e_Å": 0.22}, {"state": "the arriving gas", "is": "a molecule of HCl", "lengths_Å": {"Cl85–H86": 1.28}, "stiff_vibrations_per_cm": [2979], "bonded_neighbours_Å": {"Cl85": "H86 1.28", "H86": "Cl85 1.28"}, "hirshfeld_charges_e": {"Cl85": -0.11, "H86": 0.11}, "homo_lumo_gap_eV": {"r²SCAN+rVV10": 7.79, "HSE06-D3(BJ)": 8.3}}, {"state": "the adsorbed complex", "is": "a minimum off the path, the lowest that was found with the gas whole, which may lie at another site", "energy_eV": -0.47, "lengths_Å": {"Cl85–H86": 1.32, "H86–O73": 1.68, "Cl85–H80": 2.33}, "stiff_vibrations_per_cm": [2056, 2336, 3780], "bonded_neighbours_Å": {"O73": "H74 0.96, Si49 1.69", "H80": "O79 0.97", "Cl85": "H86 1.32", "H86": "Cl85 1.32"}, "hirshfeld_charges_e": {"O73": -0.25, "H80": 0.12, "Cl85": -0.1, "H86": 0.07}, "gap_eV": {"r²SCAN+rVV10": 1.47, "HSE06-D3(BJ)": 1.87}, "dipole_e_Å": -0.03}, {"state": "the surface after the step", "is": "a minimum", "energy_eV": -1.11, "lengths_Å": {"Si49–Cl85": 2.08, "Ge52–H86": 1.53, "Cl85–H86": 2.76, "Si49–Ge52": 4.47}, "stiff_vibrations_per_cm": [2025, 2121, 3766], "bonded_neighbours_Å": {"Si49": "O73 1.65, Cl85 2.08, Si42 2.35, Ge41 2.39", "Ge52": "H86 1.53, H78 1.55, Ge44 2.43, Ge45 2.44", "Cl85": "Si49 2.08", "H86": "Ge52 1.53"}, "hirshfeld_charges_e": {"Si49": 0.24, "Ge52": 0.09, "Cl85": -0.1, "H86": -0.07}, "gap_eV": {"r²SCAN+rVV10": 1.56, "HSE06-D3(BJ)": 1.97}, "band_edges_from_the_vacuum_eV": {"r²SCAN+rVV10": {"highest_filled": -4.83, "lowest_empty": -3.27}, "HSE06-D3(BJ)": {"highest_filled": -5.11, "lowest_empty": -3.14}}, "dipole_e_Å": 0.14}]}, "structures": {"about": "Positions in Å of the reacting groups and the atoms that hold them, with the vacuum along +z. The minima and saddles are r²SCAN+rVV10's. The slab is periodic in its plane, so two bonded atoms may be printed a cell apart.", "the surface before the step": "Ge41 4.21 4.08 13.97; Si42 6.98 6.84 13.84; Ge44 6.83 1.43 13.94; Ge45 9.64 4.22 13.86; Si49 6.04 5.10 15.13; Ge52 7.76 3.33 15.16; O73 5.57 5.55 16.66; H78 8.17 2.99 16.61", "the surface after the step": "Ge41 4.17 4.09 13.98; Si42 6.97 6.90 13.85; Ge44 6.84 1.37 13.96; Ge45 9.68 4.21 13.87; Si49 5.46 5.70 15.19; Ge52 8.58 2.50 15.22; O73 4.32 6.71 15.83; H78 9.68 1.40 15.26; Cl85 6.46 4.87 16.81; H86 8.32 2.83 16.69"}, "run_times": ["search for the step's paths with the learned potential PET-MAD and D3(BJ), 2 runs (86 atoms): 5,815 to 8,551 s each on 16 vCPUs (AMD EPYC).", "starts for a second search with the learned potential PET-MAD and D3(BJ), 2 runs (86 atoms): 172 to 189 s each on 8 vCPUs (AMD EPYC, Intel Xeon).", "searches for saddles and their ends with a learned potential, and not DFT, 2 runs (86 atoms): 29 to 185 s each on one shared H100.", "single points on a second search's paths with the learned potential PET-MAD and D3(BJ), 2 runs (86 atoms): 27 to 36 s each on 4 vCPUs (AMD EPYC, Intel Xeon).", "r²SCAN+rVV10 relaxation in VASP, with the learned potential PET-MAD choosing the steps, 9 runs (84 to 86 atoms): 321 to 1,383 s each on 32 vCPUs (AMD EPYC, Intel Xeon).", "r²SCAN+rVV10 single point in VASP, after a rough start in RPBE, 9 runs (84 to 86 atoms): 264 to 424 s each on 32 vCPUs (AMD EPYC, Intel Xeon).", "r²SCAN+rVV10 relaxation of a molecule in VASP, with the learned potential PET-MAD choosing the steps (2 atoms): 57 s on 8 vCPUs (AMD EPYC).", "r²SCAN+rVV10 single point of a molecule in VASP, after a rough start in RPBE (2 atoms): 91 s on 8 vCPUs (AMD EPYC).", "r²SCAN+rVV10 search for saddles and their ends in VASP, with the learned potential PET-MAD choosing the steps, 2 runs (86 atoms): 7,159 to 30,166 s each on 32 vCPUs (AMD EPYC).", "search for the lowest product with the learned potential PET-MAD and D3(BJ) (86 atoms): 362 s on 16 vCPUs (AMD EPYC).", "rev-vdW-DF2 single point of a molecule in VASP, after a rough start in RPBE (2 atoms): 48 s on 8 vCPUs (AMD EPYC).", "RPBE single point of a molecule in VASP, after a rough start in RPBE (2 atoms): 26 s on 8 vCPUs (AMD EPYC).", "HSE06-D3(BJ) single point of a molecule in VASP, after a rough start in RPBE (2 atoms): 37 s on 8 vCPUs (AMD EPYC).", "rev-vdW-DF2 single point in VASP, after a rough start in RPBE, 4 runs (84 to 86 atoms): 231 to 356 s each on 16 vCPUs (AMD EPYC, Intel Xeon).", "RPBE single point in VASP, after a rough start in RPBE, 4 runs (84 to 86 atoms): 177 to 273 s each on 16 vCPUs (AMD EPYC, Intel Xeon).", "HSE06-D3(BJ) single point in VASP, after a rough start in RPBE, 4 runs (84 to 86 atoms): 816 to 1,133 s each on 32 vCPUs (AMD EPYC).", "r²SCAN+rVV10 force constants by finite differences in VASP, 4 runs (84 to 86 atoms): 4,934 to 7,883 s each on 32 vCPUs (AMD EPYC).", "r²SCAN+rVV10 force constants by finite differences in VASP (2 atoms): 359 s on 8 vCPUs (AMD EPYC)."]}